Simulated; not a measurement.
{"formula": "Sc10Sn3Bi3", "space_group": "P-62m", "property": "plasma frequency and Fermi velocity", "method": {"name": "r²SCAN", "program": "The DFT code and BoltzTraP2 26.3.1", "known_error": "In our tests on 28 metals, its plasma frequencies missed the measured ones by 13% in the median and were mostly too high, most of all in the magnets Fe and FeSn, at 1.7 and 2.6 times the measured."}, "notes": ["BoltzTraP2 interpolated the bands from 128 irreducible k-points. The sums over the Fermi surface are at 300 K, without spin–orbit coupling. The plasma frequency is Drude's, unscreened. All electrons are taken to have one mean free path λ, which isn't calculated. Correlations that make electrons heavier are left out.", "These are the figures of the magnetic order that is given, and can change much with that order."], "caution": "The crystal's structure or ground state is in some doubt; see the notes after the results.", "values": {"plasma_frequency_eV": 1.55, "rms_fermi_velocity_1e5_m_per_s": 1.93, "resistivity_times_mean_free_path_1e-16_ohm_m2": 44.4, "lowest_plasma_frequency_eV": 1.21, "highest_plasma_frequency_eV": 2.06, "resistivity_times_mean_free_path_along_best_axis_1e-16_ohm_m2": 26.1, "resistivity_times_mean_free_path_along_worst_axis_1e-16_ohm_m2": 68.1, "spin_polarisation_of_current_percent": 54}, "structure": {"cell": {"a": 8.535, "c": 6.054}, "sites": [["Sc", "3f", 0.2408, 0, 0], ["Sc", "3g", 0.7612, 0, 0.5], ["Sc", "4h", "1/3", "2/3", 0.2439], ["Sn", "3f", 0.6116, 0, 0], ["Bi", "3g", 0.3916, 0, 0.5]], "relaxed_in": "r²SCAN", "starting_structure": "a calculated one from the Alexandria database"}, "ground_state": {"method": "r²SCAN", "program": "dft", "energy_above_hull_meV_per_atom": 6, "magnetic_order": "ferromagnetic"}, "notes_on_the_results": {"notes": ["The plasma frequency is 1.21 eV in the ab plane and 2.06 along c, with a root mean square of 1.55.", "The resistivity times λ is 68.1 × 10⁻¹⁶ Ω m² in the ab plane and 26.1 along c, with a harmonic mean of 44.4.", "The mean plasma frequency is 1.36 eV for the majority spin and 0.74 eV for the minority spin, which add in squares. In these sums the two spins have 0.30 and 0.28 states per eV and atom, with root-mean-square velocities of 2.36 and 1.32 × 10⁵ m/s. With one relaxation time, the current's spin polarisation is 54%, in favour of the majority spin.", "The remaining notes are on the crystal's structure and ground state.", "DFT often gives a metal weak moments that the real one lacks, so this one's may not be real."]}, "run_times": {"this_property": ["r²SCAN single point with band energies, 5 runs (16 atoms, 288 k-points, spin-polarised): from 47 s (bands at 35 k-points) to 2.8 min (bands at 320 k-points) on 16 vCPUs (AMD EPYC), summing to 8.6 min.", "BoltzTraP2, band interpolation and Boltzmann transport, 3 runs (16 atoms, 16 bands): from 3 s (35 irreducible k-points) to 3 s (128 irreducible k-points) on 4 vCPUs (AMD EPYC), summing to 9 s.", "Together these used 2.3 vCPU-hours."]}}